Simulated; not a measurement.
{"formula": "TlIrCl6", "space_group": "R-3m", "property": "Bader charges", "method": {"name": "r²SCAN+rVV10, with Bader's analysis of the density", "program": "our DFT code", "known_error": "In our tests on over 100 crystals, our DFT code's and VASP's mean charges of an element differed by 0.01 e in the median, and by about 0.3 e at most, in perchlorates, where our DFT code's match a calculation with all the electrons."}, "notes": ["A Bader charge is not an oxidation state: in a salt it's usually smaller, and in an alloy it also counts how the atoms share the space.", "Our own script averages the atoms' charges, and gives any maximum of the density on a bond between two like atoms of a non-metal or metalloid to those atoms.", "The values leave out spin–orbit coupling."], "caution": "The crystal's structure or ground state is in some doubt; see the notes after the results.", "values": {"mean_charges_e": {"Tl": 1.25, "Ir": 1.1, "Cl": -0.39}, "mean_basin_volumes_Å3": {"Tl": 21.8, "Ir": 14.5, "Cl": 30.7}}, "structure": {"cell": {"a": 11.065, "c": 6.778}, "sites": [["Tl", "3a", 0, 0, 0], ["Ir", "3b", 0, 0, 0.5], ["Cl", "18h", 0.096, 0.904, 0.7113]], "relaxed_in": "r²SCAN+rVV10", "starting_structure": "a calculated one, made by putting other elements into a structure from the Materials Project or the Crystallography Open Database and relaxing it with the learned potential PET-OMat"}, "ground_state": {"method": "r²SCAN+rVV10", "program": "our DFT code", "energy_above_hull_meV_per_atom": 113, "magnetic_order": "none"}, "notes_on_the_results": {"notes": ["The basins leave out 8% of the cell, where the density is under 0.001 electrons per bohr³.", "The remaining notes are on the crystal's structure and ground state.", "The crystal lies 113 meV per atom above another structure of this formula, one built by analogy with a form of InIrCl₆, in space group C2.", "In our tests on compounds of Rh, Ir, Pd, Pt or Au with oxygen or a halogen, so narrow a gap in r²SCAN+rVV10 was typically 45 to 65% narrower than HSE06's, which may itself be too wide."]}, "run_times": {"this_property": ["Our DFT code, r²SCAN+rVV10 single point with Bader charges (8 atoms, 6×6×6 k-mesh): 21 s on 4 vCPUs (Intel Xeon)."]}}